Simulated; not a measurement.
{"formula": "Fe2Ge", "space_group": "Pnma", "property": "band gap", "method": {"name": "HSE06, without phonons or spin–orbit coupling", "program": "dft", "known_error": "In our tests HSE06 closed several narrow gaps, of up to 0.3 eV, and an optical one of 0.75 eV. A zero can also be false where the real crystal has a lower symmetry."}, "notes": ["The remaining notes are on the crystal's structure and ground state.", "r²SCAN puts the magnetic metals Cr, Fe and Co too low in energy beside many of their compounds, so one that has been made can seem unstable, most of all where that element is among its competing phases.", "r²SCAN can give a metal moments that are too large, or that the real one lacks, and can choose the wrong order."], "caution": "The crystal's structure or ground state is in some doubt; see the notes after the results.", "values": {"band_gap_eV": 0.0}, "structure": {"cell": {"a": 6.119, "b": 3.077, "c": 8.095}, "sites": [["Fe", "4c", 0.1064, 0.25, 0.2277], ["Fe", "4c", 0.1125, 0.25, 0.5911], ["Ge", "4c", 0.1749, 0.25, 0.9072]], "relaxed_in": "r²SCAN", "starting_structure": "a calculated one from the Alexandria database"}, "ground_state": {"method": "r²SCAN", "program": "dft", "energy_above_hull_meV_per_atom": 87, "band_gap_eV": 0.0, "magnetic_order": "ferromagnetic"}, "notes_on_the_results": {"notes": ["Neither spin has a gap at the Fermi level in HSE06.", "The remaining notes are on the crystal's structure and ground state.", "The crystal's relaxation moved far from the starting structure."]}, "run_times": {"this_property": ["HSE06 single point with band energies (12 atoms, 108 k-points, bands at 11 k-points, spin-polarised): 69 s on 16 vCPUs (AMD EPYC).", "HSE06 single point (12 atoms, 108 k-points, spin-polarised): 44 s on 16 vCPUs (AMD EPYC).", "Together these used 30 vCPU-minutes."]}}